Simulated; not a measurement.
{"series": "dissociative adsorption, as the face changes (reaction: BH₃(g) → BH₂* + H*; crystal: Si; cover of the other sites: none)", "what_changes": "the face", "about": "These values are gathered from the members' own records, and the series may have further members that aren't given here. A pair of members is compared in the methods that have both. The methods disagree on it if two put it in opposite orders, each by more than any stated margin, and it's otherwise too close to tell if one is within that margin. Signs are counted likewise. A percentage is null where the mean size is within the margin. Agreement between methods doesn't show that they're right.", "quantities": [{"quantity": "the barrier from the lowest earlier minimum on the surface to the saddle, in eV", "methods_and_checks": ["Plane-wave PAW DFT on slabs in the DFT code, with no zero-point terms. A learned potential proposed the structures, r²SCAN+rVV10 converged them, and any other method is a single point on those. This sort of step missed our check against measurements. Against 3 measured activation energies of hydrides' and HCl's sticking on Si(001) and Ge(001), with zero-point terms added and the lowest of our mechanisms for each, r²SCAN+rVV10 was off by 0.33 eV on average (98% of their mean size), and too low in each. On the same structures the error was 0.26 eV (77%) in HSE06-D3(BJ), 0.21 eV (62%) in rev-vdW-DF2, 0.19 eV (57%) in RPBE. An apparent activation energy of sticking is only a rough measure of the saddle's energy from the gas. RPBE has no dispersion term, so can put a state that dispersion binds, as it does a large adsorbed molecule, far too high. The methods' agreement is therefore also counted without it."], "members": [{"member": "(001)-2×1 in a cell of four dimers, at the two atoms of one dimer (bare Si and bare Si)", "note": "Its own record lists a doubt. In its lowest product a fragment is also bonded to a further atom of the surface, and other members may have missed such a form.", "r²SCAN+rVV10": 0.08, "HSE06-D3(BJ)": 0.08, "rev-vdW-DF2": 0.06, "RPBE": 0.07}, {"member": "(001)-2×1 with rebonded SB steps, at two neighbouring rebonded atoms at a step's foot (bare Si and bare Si)", "note": "A path with no barrier was found."}, {"member": "(001)-2×1, at the two atoms of one dimer (bare Si and bare Si)", "note": "Its own record lists a doubt. In its lowest product a fragment is also bonded to a further atom of the surface, and other members may have missed such a form.", "r²SCAN+rVV10": 0.08, "HSE06-D3(BJ)": 0.08, "rev-vdW-DF2": 0.07, "RPBE": 0.08}, {"member": "(111)-2×2 with adatoms, at an adatom and the nearest rest atom (bare Si and bare Si)", "note": "In its lowest product a fragment is also bonded to a further atom of the surface, and other members may have missed such a form. Its reaction energy is for the product in which BH₂ goes to the Si adatom and H to the Si rest atom, and its other values are for a path on which BH₂ goes to the Si rest atom and H to the Si adatom.", "r²SCAN+rVV10": 0.68, "HSE06-D3(BJ)": 0.56, "rev-vdW-DF2": 0.66, "RPBE": 0.71}], "agreement": {"margin": 0.03, "all methods but RPBE": {"on_each_member's_sign": {"agree": 3, "disagree": 0}, "on_each_pair's_order": {"agree": 2, "disagree": 0, "too_close_to_tell": 1}}, "all methods": {"on_each_member's_sign": {"agree": 3, "disagree": 0}, "on_each_pair's_order": {"agree": 2, "disagree": 0, "too_close_to_tell": 1}}, "HSE06-D3(BJ) against r²SCAN+rVV10": {"on_each_member's_sign": {"agree": 3, "disagree": 0}, "on_each_pair's_order": {"agree": 2, "disagree": 0, "too_close_to_tell": 1}, "mean_difference": -0.04, "mean_absolute_difference_as_percent_of_the_mean_size": 14.3, "mean_absolute_difference_in_changes_between_members_as_percent_of_their_mean_size": 20.0}, "rev-vdW-DF2 against r²SCAN+rVV10": {"on_each_member's_sign": {"agree": 3, "disagree": 0}, "on_each_pair's_order": {"agree": 2, "disagree": 0, "too_close_to_tell": 1}, "mean_difference": -0.0167, "mean_absolute_difference_as_percent_of_the_mean_size": 6.0, "mean_absolute_difference_in_changes_between_members_as_percent_of_their_mean_size": 1.7}, "RPBE against r²SCAN+rVV10": {"on_each_member's_sign": {"agree": 3, "disagree": 0}, "on_each_pair's_order": {"agree": 2, "disagree": 0, "too_close_to_tell": 1}, "mean_difference": 0.00667, "mean_absolute_difference_as_percent_of_the_mean_size": 4.8, "mean_absolute_difference_in_changes_between_members_as_percent_of_their_mean_size": 6.7}}}, {"quantity": "the largest rise on the whole way from the reactants to the products, any desorption included, in eV", "methods_and_checks": ["Plane-wave PAW DFT on slabs in the DFT code, with no zero-point terms. A learned potential proposed the structures, r²SCAN+rVV10 converged them, and any other method is a single point on those. This sort of step missed our check against measurements. Against 3 measured activation energies of hydrides' and HCl's sticking on Si(001) and Ge(001), with zero-point terms added and the lowest of our mechanisms for each, r²SCAN+rVV10 was off by 0.33 eV on average (98% of their mean size), and too low in each. On the same structures the error was 0.26 eV (77%) in HSE06-D3(BJ), 0.21 eV (62%) in rev-vdW-DF2, 0.19 eV (57%) in RPBE. An apparent activation energy of sticking is only a rough measure of the saddle's energy from the gas. RPBE has no dispersion term, so can put a state that dispersion binds, as it does a large adsorbed molecule, far too high. The methods' agreement is therefore also counted without it."], "members": [{"member": "(001)-2×1 in a cell of four dimers, at the two atoms of one dimer (bare Si and bare Si)", "note": "Its own record lists a doubt. In its lowest product a fragment is also bonded to a further atom of the surface, and other members may have missed such a form.", "r²SCAN+rVV10": 0.08, "HSE06-D3(BJ)": 0.08, "rev-vdW-DF2": 0.06, "RPBE": 0.07}, {"member": "(001)-2×1 with rebonded SB steps, at two neighbouring rebonded atoms at a step's foot (bare Si and bare Si)", "note": "A path with no barrier was found. The rise from the adsorbed complex is unknown."}, {"member": "(001)-2×1, at the two atoms of one dimer (bare Si and bare Si)", "note": "Its own record lists a doubt. In its lowest product a fragment is also bonded to a further atom of the surface, and other members may have missed such a form.", "r²SCAN+rVV10": 0.08, "HSE06-D3(BJ)": 0.08, "rev-vdW-DF2": 0.07, "RPBE": 0.08}, {"member": "(111)-2×2 with adatoms, at an adatom and the nearest rest atom (bare Si and bare Si)", "note": "In its lowest product a fragment is also bonded to a further atom of the surface, and other members may have missed such a form. Its reaction energy is for the product in which BH₂ goes to the Si adatom and H to the Si rest atom, and its other values are for a path on which BH₂ goes to the Si rest atom and H to the Si adatom.", "r²SCAN+rVV10": 0.68, "HSE06-D3(BJ)": 0.56, "rev-vdW-DF2": 0.66, "RPBE": 0.71}], "agreement": {"margin": 0.03, "all methods but RPBE": {"on_each_member's_sign": {"agree": 3, "disagree": 0}, "on_each_pair's_order": {"agree": 2, "disagree": 0, "too_close_to_tell": 1}}, "all methods": {"on_each_member's_sign": {"agree": 3, "disagree": 0}, "on_each_pair's_order": {"agree": 2, "disagree": 0, "too_close_to_tell": 1}}, "HSE06-D3(BJ) against r²SCAN+rVV10": {"on_each_member's_sign": {"agree": 3, "disagree": 0}, "on_each_pair's_order": {"agree": 2, "disagree": 0, "too_close_to_tell": 1}, "mean_difference": -0.04, "mean_absolute_difference_as_percent_of_the_mean_size": 14.3, "mean_absolute_difference_in_changes_between_members_as_percent_of_their_mean_size": 20.0}, "rev-vdW-DF2 against r²SCAN+rVV10": {"on_each_member's_sign": {"agree": 3, "disagree": 0}, "on_each_pair's_order": {"agree": 2, "disagree": 0, "too_close_to_tell": 1}, "mean_difference": -0.0167, "mean_absolute_difference_as_percent_of_the_mean_size": 6.0, "mean_absolute_difference_in_changes_between_members_as_percent_of_their_mean_size": 1.7}, "RPBE against r²SCAN+rVV10": {"on_each_member's_sign": {"agree": 3, "disagree": 0}, "on_each_pair's_order": {"agree": 2, "disagree": 0, "too_close_to_tell": 1}, "mean_difference": 0.00667, "mean_absolute_difference_as_percent_of_the_mean_size": 4.8, "mean_absolute_difference_in_changes_between_members_as_percent_of_their_mean_size": 6.7}}}, {"quantity": "the saddle's energy from the gas, in eV", "methods_and_checks": ["Plane-wave PAW DFT on slabs in the DFT code, with no zero-point terms. A learned potential proposed the structures, r²SCAN+rVV10 converged them, and any other method is a single point on those. This sort of step missed our check against measurements. Against 3 measured activation energies of hydrides' and HCl's sticking on Si(001) and Ge(001), with zero-point terms added and the lowest of our mechanisms for each, r²SCAN+rVV10 was off by 0.33 eV on average (98% of their mean size), and too low in each. On the same structures the error was 0.26 eV (77%) in HSE06-D3(BJ), 0.21 eV (62%) in rev-vdW-DF2, 0.19 eV (57%) in RPBE. An apparent activation energy of sticking is only a rough measure of the saddle's energy from the gas. RPBE has no dispersion term, so can put a state that dispersion binds, as it does a large adsorbed molecule, far too high. The methods' agreement is therefore also counted without it."], "members": [{"member": "(001)-2×1 in a cell of four dimers, at the two atoms of one dimer (bare Si and bare Si)", "note": "Its own record lists a doubt. In its lowest product a fragment is also bonded to a further atom of the surface, and other members may have missed such a form.", "r²SCAN+rVV10": -2.12, "HSE06-D3(BJ)": -2.06, "rev-vdW-DF2": -1.89, "RPBE": -1.57}, {"member": "(001)-2×1 with rebonded SB steps, at two neighbouring rebonded atoms at a step's foot (bare Si and bare Si)", "note": "A path with no barrier was found."}, {"member": "(001)-2×1, at the two atoms of one dimer (bare Si and bare Si)", "note": "Its own record lists a doubt. In its lowest product a fragment is also bonded to a further atom of the surface, and other members may have missed such a form.", "r²SCAN+rVV10": -2.11, "HSE06-D3(BJ)": -2.06, "rev-vdW-DF2": -1.88, "RPBE": -1.56}, {"member": "(111)-2×2 with adatoms, at an adatom and the nearest rest atom (bare Si and bare Si)", "note": "In its lowest product a fragment is also bonded to a further atom of the surface, and other members may have missed such a form. Its reaction energy is for the product in which BH₂ goes to the Si adatom and H to the Si rest atom, and its other values are for a path on which BH₂ goes to the Si rest atom and H to the Si adatom.", "r²SCAN+rVV10": -0.93, "HSE06-D3(BJ)": -1.06, "rev-vdW-DF2": -0.86, "RPBE": -0.5}], "agreement": {"margin": 0.03, "all methods but RPBE": {"on_each_member's_sign": {"agree": 3, "disagree": 0}, "on_each_pair's_order": {"agree": 2, "disagree": 0, "too_close_to_tell": 1}}, "all methods": {"on_each_member's_sign": {"agree": 3, "disagree": 0}, "on_each_pair's_order": {"agree": 2, "disagree": 0, "too_close_to_tell": 1}}, "HSE06-D3(BJ) against r²SCAN+rVV10": {"on_each_member's_sign": {"agree": 3, "disagree": 0}, "on_each_pair's_order": {"agree": 2, "disagree": 0, "too_close_to_tell": 1}, "mean_difference": -0.00667, "mean_absolute_difference_as_percent_of_the_mean_size": 4.7, "mean_absolute_difference_in_changes_between_members_as_percent_of_their_mean_size": 16.0}, "rev-vdW-DF2 against r²SCAN+rVV10": {"on_each_member's_sign": {"agree": 3, "disagree": 0}, "on_each_pair's_order": {"agree": 2, "disagree": 0, "too_close_to_tell": 1}, "mean_difference": 0.177, "mean_absolute_difference_as_percent_of_the_mean_size": 10.3, "mean_absolute_difference_in_changes_between_members_as_percent_of_their_mean_size": 13.4}, "RPBE against r²SCAN+rVV10": {"on_each_member's_sign": {"agree": 3, "disagree": 0}, "on_each_pair's_order": {"agree": 2, "disagree": 0, "too_close_to_tell": 1}, "mean_difference": 0.51, "mean_absolute_difference_as_percent_of_the_mean_size": 29.7, "mean_absolute_difference_in_changes_between_members_as_percent_of_their_mean_size": 10.1}}}, {"quantity": "the adsorption energy, in eV", "methods_and_checks": ["Plane-wave PAW DFT on slabs in the DFT code, with no zero-point terms. A learned potential proposed the structures, r²SCAN+rVV10 converged them, and any other method is a single point on those. This sort of step missed our check against measurements. Against 3 measured activation energies of hydrides' and HCl's sticking on Si(001) and Ge(001), with zero-point terms added and the lowest of our mechanisms for each, r²SCAN+rVV10 was off by 0.33 eV on average (98% of their mean size), and too low in each. On the same structures the error was 0.26 eV (77%) in HSE06-D3(BJ), 0.21 eV (62%) in rev-vdW-DF2, 0.19 eV (57%) in RPBE. An apparent activation energy of sticking is only a rough measure of the saddle's energy from the gas. RPBE has no dispersion term, so can put a state that dispersion binds, as it does a large adsorbed molecule, far too high. The methods' agreement is therefore also counted without it."], "members": [{"member": "(001)-2×1 in a cell of four dimers, at the two atoms of one dimer (bare Si and bare Si)", "note": "Its own record lists a doubt. In its lowest product a fragment is also bonded to a further atom of the surface, and other members may have missed such a form.", "r²SCAN+rVV10": -2.19, "HSE06-D3(BJ)": -2.14, "rev-vdW-DF2": -1.96, "RPBE": -1.64}, {"member": "(001)-2×1 with rebonded SB steps, at two neighbouring rebonded atoms at a step's foot (bare Si and bare Si)", "note": "Its own record lists a doubt. In its lowest product a fragment is also bonded to a further atom of the surface, and other members may have missed such a form.", "r²SCAN+rVV10": -1.54, "HSE06-D3(BJ)": -1.57, "rev-vdW-DF2": -1.46, "RPBE": -1.23}, {"member": "(001)-2×1, at the two atoms of one dimer (bare Si and bare Si)", "note": "Its own record lists a doubt. In its lowest product a fragment is also bonded to a further atom of the surface, and other members may have missed such a form.", "r²SCAN+rVV10": -2.19, "HSE06-D3(BJ)": -2.14, "rev-vdW-DF2": -1.95, "RPBE": -1.64}, {"member": "(111)-2×2 with adatoms, at an adatom and the nearest rest atom (bare Si and bare Si)", "note": "In its lowest product a fragment is also bonded to a further atom of the surface, and other members may have missed such a form. Its reaction energy is for the product in which BH₂ goes to the Si adatom and H to the Si rest atom, and its other values are for a path on which BH₂ goes to the Si rest atom and H to the Si adatom.", "r²SCAN+rVV10": -1.61, "HSE06-D3(BJ)": -1.61, "rev-vdW-DF2": -1.52, "RPBE": -1.21}], "agreement": {"margin": 0.03, "all methods but RPBE": {"on_each_member's_sign": {"agree": 4, "disagree": 0}, "on_each_pair's_order": {"agree": 5, "disagree": 0, "too_close_to_tell": 1}}, "all methods": {"on_each_member's_sign": {"agree": 4, "disagree": 0}, "on_each_pair's_order": {"agree": 4, "disagree": 0, "too_close_to_tell": 2}}, "HSE06-D3(BJ) against r²SCAN+rVV10": {"on_each_member's_sign": {"agree": 4, "disagree": 0}, "on_each_pair's_order": {"agree": 5, "disagree": 0, "too_close_to_tell": 1}, "mean_difference": 0.0175, "mean_absolute_difference_as_percent_of_the_mean_size": 1.7, "mean_absolute_difference_in_changes_between_members_as_percent_of_their_mean_size": 11.5}, "rev-vdW-DF2 against r²SCAN+rVV10": {"on_each_member's_sign": {"agree": 4, "disagree": 0}, "on_each_pair's_order": {"agree": 5, "disagree": 0, "too_close_to_tell": 1}, "mean_difference": 0.16, "mean_absolute_difference_as_percent_of_the_mean_size": 8.5, "mean_absolute_difference_in_changes_between_members_as_percent_of_their_mean_size": 24.5}, "RPBE against r²SCAN+rVV10": {"on_each_member's_sign": {"agree": 4, "disagree": 0}, "on_each_pair's_order": {"agree": 4, "disagree": 0, "too_close_to_tell": 2}, "mean_difference": 0.453, "mean_absolute_difference_as_percent_of_the_mean_size": 24.0, "mean_absolute_difference_in_changes_between_members_as_percent_of_their_mean_size": 34.4}}}, {"quantity": "the reaction energy, in eV", "methods_and_checks": ["Plane-wave PAW DFT on slabs in the DFT code, with no zero-point terms. A learned potential proposed the structures, r²SCAN+rVV10 converged them, and any other method is a single point on those. This sort of step missed our check against measurements. Against 3 measured activation energies of hydrides' and HCl's sticking on Si(001) and Ge(001), with zero-point terms added and the lowest of our mechanisms for each, r²SCAN+rVV10 was off by 0.33 eV on average (98% of their mean size), and too low in each. On the same structures the error was 0.26 eV (77%) in HSE06-D3(BJ), 0.21 eV (62%) in rev-vdW-DF2, 0.19 eV (57%) in RPBE. An apparent activation energy of sticking is only a rough measure of the saddle's energy from the gas. RPBE has no dispersion term, so can put a state that dispersion binds, as it does a large adsorbed molecule, far too high. The methods' agreement is therefore also counted without it."], "members": [{"member": "(001)-2×1 in a cell of four dimers, at the two atoms of one dimer (bare Si and bare Si)", "note": "Its own record lists a doubt. In its lowest product a fragment is also bonded to a further atom of the surface, and other members may have missed such a form.", "r²SCAN+rVV10": -2.49, "HSE06-D3(BJ)": -2.37, "rev-vdW-DF2": -2.25, "RPBE": -1.85}, {"member": "(001)-2×1 with rebonded SB steps, at two neighbouring rebonded atoms at a step's foot (bare Si and bare Si)", "note": "Its own record lists a doubt. In its lowest product a fragment is also bonded to a further atom of the surface, and other members may have missed such a form.", "r²SCAN+rVV10": -2.75, "HSE06-D3(BJ)": -2.71, "rev-vdW-DF2": -2.48, "RPBE": -2.14}, {"member": "(001)-2×1, at the two atoms of one dimer (bare Si and bare Si)", "note": "Its own record lists a doubt. In its lowest product a fragment is also bonded to a further atom of the surface, and other members may have missed such a form.", "r²SCAN+rVV10": -2.48, "HSE06-D3(BJ)": -2.36, "rev-vdW-DF2": -2.23, "RPBE": -1.83}, {"member": "(111)-2×2 with adatoms, at an adatom and the nearest rest atom (bare Si and bare Si)", "note": "In its lowest product a fragment is also bonded to a further atom of the surface, and other members may have missed such a form. Its reaction energy is for the product in which BH₂ goes to the Si adatom and H to the Si rest atom, and its other values are for a path on which BH₂ goes to the Si rest atom and H to the Si adatom.", "r²SCAN+rVV10": -2.73, "HSE06-D3(BJ)": -2.8, "rev-vdW-DF2": -2.49, "RPBE": -2.18}], "agreement": {"margin": 0.03, "all methods but RPBE": {"on_each_member's_sign": {"agree": 4, "disagree": 0}, "on_each_pair's_order": {"agree": 4, "disagree": 0, "too_close_to_tell": 2}}, "all methods": {"on_each_member's_sign": {"agree": 4, "disagree": 0}, "on_each_pair's_order": {"agree": 4, "disagree": 0, "too_close_to_tell": 2}}, "HSE06-D3(BJ) against r²SCAN+rVV10": {"on_each_member's_sign": {"agree": 4, "disagree": 0}, "on_each_pair's_order": {"agree": 4, "disagree": 0, "too_close_to_tell": 2}, "mean_difference": 0.0525, "mean_absolute_difference_as_percent_of_the_mean_size": 3.3, "mean_absolute_difference_in_changes_between_members_as_percent_of_their_mean_size": 61.9}, "rev-vdW-DF2 against r²SCAN+rVV10": {"on_each_member's_sign": {"agree": 4, "disagree": 0}, "on_each_pair's_order": {"agree": 4, "disagree": 0, "too_close_to_tell": 2}, "mean_difference": 0.25, "mean_absolute_difference_as_percent_of_the_mean_size": 9.6, "mean_absolute_difference_in_changes_between_members_as_percent_of_their_mean_size": 9.5}, "RPBE against r²SCAN+rVV10": {"on_each_member's_sign": {"agree": 4, "disagree": 0}, "on_each_pair's_order": {"agree": 4, "disagree": 0, "too_close_to_tell": 2}, "mean_difference": 0.612, "mean_absolute_difference_as_percent_of_the_mean_size": 23.4, "mean_absolute_difference_in_changes_between_members_as_percent_of_their_mean_size": 31.4}}}]}